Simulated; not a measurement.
{"formula": "TiIr2Al8", "space_group": "Immm", "property": "electric field gradients and quadrupole couplings", "method": {"name": "r²SCAN", "program": "dft", "known_error": "These runs use's own PAW data, which differ from the ground state's."}, "notes": ["The gradients are for atoms at rest. Vzz is the tensor's principal value of largest size. A coupling is the size of eQVzz/h, for the isotope's tabulated quadrupole moment Q (Stone, IAEA, INDC(NDS)-0833, 2021). A site's number counts its element's sites in the structure's order.", "Spin–orbit coupling is left out, which can move the gradients at and beside Ir. In our tests it moved some heavy elements' by next to nothing, and Bi's in Bi₂Se₃ by over half."], "caution": "Some of these results are doubtful; see the notes after them.", "structure": {"cell": {"a": 3.929, "b": 7.545, "c": 11.377}, "sites": [["Ti", "2a", 0, 0, 0], ["Ir", "4i", 0, 0, 0.3007], ["Al", "4h", 0, 0.1906, 0.5], ["Al", "4j", 0.5, 0, 0.1572], ["Al", "8l", 0, 0.2754, 0.1595]], "relaxed_in": "r²SCAN", "starting_structure": "a calculated one from the Alexandria database"}, "values": {"sites": {"Ti": {"Vzz_1e21_V_per_m2": -3.19, "asymmetry": 0.8, "isotope": "49Ti", "quadrupole_coupling_size_MHz": 19.0, "highest_NQR_line_MHz": 3.8}, "Ir": {"Vzz_1e21_V_per_m2": -19.0, "asymmetry": 0.26, "Vzz_axis": "along b", "isotope": "191Ir", "quadrupole_coupling_size_MHz": 375, "highest_NQR_line_MHz": 190}, "Al1": {"Vzz_1e21_V_per_m2": -1.41, "asymmetry": 0.62, "isotope": "27Al", "quadrupole_coupling_size_MHz": 5.0, "highest_NQR_line_MHz": 1.41}, "Al2": {"Vzz_1e21_V_per_m2": 4.23, "asymmetry": 0.19, "isotope": "27Al", "quadrupole_coupling_size_MHz": 15.0, "highest_NQR_line_MHz": 4.47}, "Al3": {"Vzz_1e21_V_per_m2": -1.61, "asymmetry": 0.61, "isotope": "27Al", "quadrupole_coupling_size_MHz": 5.69, "highest_NQR_line_MHz": 1.6}}}, "ground_state": {"method": "r²SCAN", "program": "dft", "energy_above_hull_meV_per_atom": 24, "magnetic_order": "none"}, "notes_on_the_results": {"notes": ["By Löwdin's projections in the DFT code, Ir's d orbitals hold 8.18 electrons, and dxy + dx²−y² − (dxz + dyz)/2 − dz² is −0.01, with z along the axis of Vzz. These counts move charge from anions to cations, so they compare only between sites with like neighbours, and to about 0.03 electron. A positive imbalance makes Vzz more positive, but uneven p orbitals, which aren't counted, often outweigh it.", "The gradient at Ir is less sure than the known error says.", "At Ti, Al1, Al2 and Al3, a coarser mesh of k-points may change the gradient by up to a quarter, or by 0.04 × 10²¹ V/m² where it is small."]}, "run_times": {"this_property": ["r²SCAN single point with electric field gradients (11 atoms, 1,152 k-points): 62 s on 4 vCPUs (Intel Xeon).", "r²SCAN single point with electric field gradients on a coarser k-mesh as a check (11 atoms, 540 k-points): 18 s on 4 vCPUs (Intel Xeon).", "r²SCAN single point (11 atoms, 540 k-points): 22 s on 4 vCPUs (AMD EPYC).", "Together these used 6.8 vCPU-minutes."]}}